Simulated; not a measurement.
{"formula": "Ga2Te2S", "space_group": "Cc", "property": "relaxed structure and formation energy", "method": {"name": "r²SCAN+rVV10", "program": "dft"}, "notes": ["A learned potential took the relaxation's first steps, and DFT finished it. No distortion of lower symmetry was looked for, except any that an order of spins or orbitals brings, so the crystal may be unstable against one.", "The values with spin–orbit coupling rest on a further run, with no atom moved. All the others leave it out.", "The hull is built from a list of measured and predicted phases of these elements, in the same method. Most of those were relaxed by a learned potential and then loosely by DFT, which in a few left the potential's cell as it was.", "A label such as Ga1 counts that element's sites, in the structure's order.", "The formation energy is relative to α-Ga, trigonal Te and orthorhombic S₈.", "Our list of phases has no other structure of this formula, so none was compared.", "The gap in r²SCAN+rVV10 is typically 20 to 30% too narrow, by our tests.", "With spin–orbit coupling a gap in r²SCAN+rVV10 is usually too narrow, so it needn't be nearer the real one than the gap without."], "values": {"formation_energy_eV_per_atom": -0.503, "energy_above_hull_meV_per_atom": 33, "cohesive_energy_eV_per_atom": 3.33, "band_gap_eV": 1.77, "gap_is_direct": true, "least_direct_gap_eV": 1.77, "density_g_per_cm3": 4.97, "volume_Å3_per_atom": 28.53, "magnetic_order": "none", "formation_energy_with_spin_orbit_eV_per_atom": -0.497, "band_gap_with_spin_orbit_eV": 1.6, "least_direct_gap_with_spin_orbit_eV": 1.6, "dimensions_of_bonding": 3, "is_polar": true, "nearest_neighbours_Å": {"Ga–S": 2.23, "Ga–Te": 2.64}, "neighbours": {"Ga1": "1 S at 2.23 Å and 3 Te (1 at 2.64, 1 at 2.65 and 1 at 2.66 Å) [GaSTe₃ tetrahedron, angles 97 to 120°]", "Ga2": "1 S at 2.23 Å and 3 Te (2 at 2.64 and 1 at 2.68 Å) [GaSTe₃ tetrahedron, angles 101 to 117°]", "Te1": "3 Ga (1 at 2.64, 1 at 2.65 and 1 at 2.68 Å)", "Te2": "3 Ga (2 at 2.64 and 1 at 2.66 Å)", "S": "2 Ga at 2.23 Å (107° apart)"}, "shortest_distances_of_other_pairs_Å": {"Ga–Ga": 3.57}, "lowest_mixture_of_other_formulas": [{"formula": "Ga2Te3", "space_group": "Cc", "share_of_atoms": 0.5, "formation_energy_eV_per_atom": -0.382, "structure_is_from": "the Materials Project"}, {"formula": "Ga2TeS2", "space_group": "I4_1md", "share_of_atoms": 0.5, "formation_energy_eV_per_atom": -0.69, "structure_is_from": "the Materials Project"}], "energy_above_that_mixture_meV_per_atom": 33}, "structure": {"cell": {"a": 12.125, "b": 6.953, "c": 7.892, "beta": 120.95}, "sites": [["Ga", "4a", 0, 0.0535, 0], ["Ga", "4a", 0.151, 0.3874, 0.4987], ["Te", "4a", 0.0086, 0.4153, 0.1098], ["Te", "4a", 0.3525, 0.3875, 0.1133], ["S", "4a", 0.1899, 0.0906, 0.6217]], "relaxed_in": "r²SCAN+rVV10", "before_relaxation": {"source": "a calculated one from the Open Quantum Materials Database", "space_group": "Cc", "cell": {"a": 12.288, "b": 7.017, "c": 8.005, "beta": 120.88}, "sites": [["Ga", "4a", 0, 0.0544, 0], ["Ga", "4a", 0.1511, 0.3871, 0.5003], ["Te", "4a", 0.0081, 0.4169, 0.1114], ["Te", "4a", 0.3528, 0.3867, 0.1137], ["S", "4a", 0.1892, 0.0895, 0.6204]]}}, "notes_on_the_results": {"notes": ["Through its 3 Te and 1 S, each Ga shares corners with 7 Ga (Ga–S/Te–Ga 99 to 108°).", "The relaxed crystal is itself among the listed phases, one from OQMD.", "No moments survive from a start with parallel spins.", "The band gap is direct, at Γ."], "on_the_method": {"known_error": "On compounds with a large volume per atom in our tests, it missed measured formation enthalpies by 0.06 eV per atom and volumes by 1.7% on average. Its competing phases and elements may have used any of our builds. Put on one zero, their energies agreed within 0.13 meV per atom in nine of ten, but about one magnetic run in fifty ended in another state."}}, "run_times": {"relaxation_and_ground_state": ["The learned potential PET-MAD, first guess at the structure, which DFT may not use (10 atoms): 13 s on 4 vCPUs (AMD EPYC).", "r²SCAN+rVV10 single point, 2 runs (10 atoms): 12 s (3×3×3 k-mesh) and 27 s (36 k-points, spin-polarised) on 4 vCPUs (AMD EPYC).", "r²SCAN+rVV10 single point (10 atoms, 135 k-points): 10 s on 16 vCPUs (AMD EPYC).", "r²SCAN+rVV10 relaxation (10 atoms, 36 k-points, 6 steps): 11 s on 16 vCPUs (AMD EPYC).", "r²SCAN+rVV10 single point with band energies (10 atoms, 36 k-points, bands at 77 k-points): 12 s on 16 vCPUs (AMD EPYC).", "r²SCAN+rVV10 single point with band energies (10 atoms, 36 k-points, bands at 20 k-points): 16 s on 4 vCPUs (AMD EPYC).", "r²SCAN+rVV10+SOC single point with band energies, 2 runs (10 atoms, 3×3×3 k-mesh): 11 s (bands at 11 k-points) and 13 s (with a search for the band edges over many further k-points) on 16 vCPUs (AMD EPYC).", "Together these used 20 vCPU-minutes."]}}